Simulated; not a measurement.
{"property": "migration barrier of a dopant or an impurity", "host": "Cu2O", "host_structure": "cuprite", "guest": "Ag", "defect": "interstitial Ag", "charge": 1, "unpaired_electrons": 0, "choice_of_charge": "A rough first look in r²SCAN tried the charges +2, +1 and 0, and set aside +2, for which it had no lowest form that held its carriers. This one was taken as the lowest of the rest over part of the gap. It needn't be the stable one at a given Fermi level.", "definition": "The highest point of the lowest path that was found on which the guest can travel without end in at least one direction, counted from the defect's lowest form (a form is a relaxed local minimum), at a fixed charge and spin. As for diffusion in equilibrium, the path needn't pass through that form, though a guest that starts there has to get out of it first. The guest may take a host atom's site while that atom stays beside it (within 3.3 Å for the lowest form, unless the path has a lower one, and about 4.7 Å on the way, or 0.3 Å more in the larger cell). It leaves out the energy to form the defect, and any trapping at others.", "method": "Plane-wave PAW DFT in our DFT code, on the host's r²SCAN lattice, with the supercell fixed and all atoms free. Forms were relaxed from many starts and joined by climbing-image elastic bands, in r²SCAN at 420 eV, in 96 sites with one mean-value k-point. The search then went on from its low forms and hops in 192 sites with one mean-value k-point. In all it took 80 relaxations and 43 bands in r²SCAN. r²SCAN's barrier is from single points on the deciding structures, at 520 eV with 2×2×2 k-points. HSE06's adds to each of those the change from r²SCAN to HSE06 in the 96-site cell, where both relaxed the forms and the bands. HSE06 had no search of its own. The barrier has no spin polarisation. Single points at 420 eV, with the searches' k-points, then tested the lowest form and the highest saddle against r²SCAN's triplet and, if that lay under 2.5 eV above, against a start with opposite spins. Warnings about magnetism can come from those. A charged cell has a uniform background, and no correction, which would nearly cancel in a barrier. There is no zero-point, thermal, spin–orbit or added dispersion term.", "known_errors": "Against measured barriers of interstitials, r²SCAN missed 13 in covalent semiconductors, mostly silicon, by 0.11 eV on average (at worst 0.75 too low); 5 of H, Li and He in TiO₂, SnO₂ and In₂O₃ by 0.42 eV on average (at worst 1.15 too low); and 10 loosely measured ones, most in nitrides, by 0.43 eV on average (at worst 1.15 too low). HSE06 did about as well. None was of a halogen or in HfO₂, ZrO₂ or Al₂O₃, and a measured barrier can include trapping or be along a harder direction. The search can miss a lower form or path. A second one, with other random starts and twice the effort, moved 3 of 97 barriers by over 0.1 eV. VASP, on the same structures, came within 0.02 eV of 18 r²SCAN barriers of closed-shell defects in hosts with a gap, on average, and 0.11 at worst.", "doubts": ["Some of these results are doubtful; see the notes after them."], "migration_barrier_eV": {"r2SCAN": 0.2, "HSE06": null}, "r2SCAN_barrier_is_for_travel": "in all three dimensions, to within about 0.05 eV", "why_null": {"HSE06": "In the smaller cell the highest point of its hop was an end that had to be held in place, so HSE06's change wasn't taken at a saddle."}, "directions": {"about": "These are r²SCAN's as relaxed, and those by extent count from form A. Directions and planes are in the conventional cell, and stand for their equivalents, which together may span more dimensions than one path does. All but the lowest had a lighter search, and so are upper bounds.", "r2SCAN_barriers_by_extent_of_travel_eV": {"along [1 1 0]": 0.19, "in all three dimensions": 0.19}, "if_it_never_rests_on_a_host_site": {"r2SCAN_barrier_eV": 0.02, "from_a_form_whose_r2SCAN_energy_is_eV": 0.17, "which_is": "Ag between the sites. Nearest to the guest are 2 Cu at 2.41 Å, 4 O at 2.53 to 2.56 Å and 4 Cu at 2.63 to 2.65 Å."}}, "path": {"about": "Structures and energies here are r²SCAN's as relaxed, before the final single points, and energies count from form A. A letter stands for all of a form's copies by symmetry, and a hop may be taken either way. Up to five of the lowest forms are listed, with those on the path. Other atoms than those named may lie well off their sites.", "forms": {"A": {"r2SCAN_energy_eV": 0.0, "is": "Ag 0.6 Å from a site of Cu, with a displaced Cu atom 2.6 Å from it. Nearest to the guest are 1 O at 2.19 Å, 1 O at 2.40 Å and 3 Cu at 2.60 to 2.63 Å."}, "B": {"r2SCAN_energy_eV": 0.17, "is": "Ag between the sites. Nearest to the guest are 2 Cu at 2.41 Å, 4 O at 2.53 to 2.56 Å and 4 Cu at 2.63 to 2.65 Å."}, "C": {"r2SCAN_energy_eV": 0.19, "is": "Ag between the sites. Nearest to the guest are 2 O at 2.40 Å, 4 Cu at 2.41 to 2.55 Å, 4 Cu at 2.83 to 2.89 Å and at least 2 O at 2.84 to 2.85 Å."}}, "hops": [{"hop": 1, "between": ["B", "B"], "largest_moves": "Ag by 5.9 Å", "r2SCAN_energies_along_it_eV": [0.17, 0.19, 0.19, 0.19, 0.18, 0.19, 0.19, 0.19, 0.18, 0.17], "is_the_highest": true}], "a_sequence_of_hops_that_repeats": [1], "at_the_highest_saddle": "Nearest to the guest are 2 O at 2.37 to 2.38 Å, 6 Cu at 2.41 to 2.71 Å and 1 O at 2.95 Å.", "r2SCAN_top_of_the_lowest_path_found_that_passes_through_A_as_relaxed_eV": 0.26}, "r2SCAN_as_relaxed_by_sites_in_the_supercell_eV": {"96": 0.24, "192": 0.19}, "structures": {"about": "The cells are the host's r²SCAN ones. The atoms are those within 4.5 Å of the guest, in Å from it, as r²SCAN relaxed them. The saddle needn't lie beside the lowest form.", "space_group": "Pn-3m (224)", "conventional_cell_ang": [[4.246, 0.0, 0.0], [0.0, 4.246, 0.0], [0.0, 0.0, 4.246]], "supercell_ang": [[8.491, 8.491, 8.491], [-8.491, 8.491, -8.491], [-8.491, 8.491, 8.491]], "lowest_form": ["Ag 0.00 0.00 0.00", "O 1.51 0.58 -1.48", "O -1.06 -1.86 1.09", "Cu 0.18 -2.59 -0.15", "Cu -2.01 1.69 -0.11", "Cu 0.14 1.69 2.01", "Cu -1.98 -0.56 2.00", "Cu 0.34 1.61 -2.42", "Cu 2.45 1.62 -0.32", "Cu -1.87 -0.51 -2.25", "Cu 2.27 -0.51 1.88", "O -0.90 2.76 0.92", "O -2.96 0.52 -1.18", "O 1.20 0.52 2.97", "Cu 2.48 -0.60 -2.46", "Cu -2.27 -2.75 -0.02", "Cu 0.05 -2.76 2.30", "Cu 0.34 -2.69 -2.58", "Cu 2.60 -2.71 -0.32", "Cu 0.18 3.77 -0.17", "O -0.86 -1.54 -3.39", "O 3.41 -1.55 0.88", "Cu -4.05 -0.56 -0.16", "Cu 0.18 -0.55 4.06", "O 1.30 -3.70 -1.29", "O -2.99 0.58 3.01", "O -0.86 2.66 -3.33", "O 3.35 2.67 0.89"], "highest_saddle": ["Ag 0.00 0.00 0.00", "O -1.13 1.05 -1.80", "O 1.52 -1.60 0.89", "Cu 0.51 -0.63 2.27", "Cu -0.02 2.31 -0.82", "Cu -2.34 -0.07 -0.80", "Cu 2.53 -0.49 -0.25", "Cu 0.39 -2.58 -0.25", "Cu 0.01 -0.09 -2.71", "O -0.78 0.69 2.76", "Cu -1.82 1.74 1.64", "O 1.19 2.86 0.52", "O -2.91 -1.27 0.53", "Cu 2.22 1.77 1.62", "Cu -1.84 -2.31 1.63", "O 3.22 0.74 -1.45", "O -0.82 -3.30 -1.45", "Cu 2.20 1.85 -2.53", "O 1.21 -1.28 -3.46", "Cu -1.93 -2.28 -2.53", "Cu 2.30 -2.37 -2.44", "O -2.91 2.84 0.62", "Cu -2.17 2.10 -2.83", "Cu 2.55 -2.64 1.94", "Cu 0.21 1.82 3.82", "Cu 0.20 3.93 1.64", "Cu -1.91 -0.29 3.82", "Cu -3.99 -0.28 1.64", "O 3.29 0.78 2.76", "O -0.85 -3.39 2.78"]}, "notes_on_the_results": {"doubts": ["The lowest form's or the saddle's largest moves, in the smaller cell and then in HSE06, add up to over 0.8 Å, so HSE06's value is less sure."]}, "warnings_in_any_run_including_those_set_aside": {"cutoff_below_recommended": "The cutoff of 420 eV is below the recommended 500 eV.", "lost_moment": "An atom or the cell lost its initial magnetic moment.", "barrier_in_doubt": "The path is highest at an end point, so it has no barrier, to the accuracy of force_tolerance.", "neb_end_point": "The first end point has a residual force of 0.124 eV/Å, so the barrier from this end point is underestimated."}, "run_times": ["a first look at one charge, with several r²SCAN relaxations side by side, in our DFT code (97 atoms): 552 s on 16 vCPUs (AMD EPYC).", "a stretch of the search, which is many r²SCAN relaxations and elastic bands, in our DFT code, 5 runs (97 to 193 atoms): 2,843 to 9,333 s each on 16 vCPUs (AMD EPYC).", "r²SCAN single point, in our DFT code, 2 runs (97 atoms): 33 to 40 s each on 16 vCPUs (AMD EPYC).", "r²SCAN single point, at the higher cutoff and on the finer mesh, in our DFT code, 5 runs (193 atoms): 355 to 415 s each on 16 vCPUs (AMD EPYC).", "relaxations in r²SCAN and then in HSE06, in our DFT code, 3 runs (97 atoms): 172 to 190 s each on 16 vCPUs (AMD EPYC).", "elastic bands in r²SCAN and then in HSE06, with their ends' relaxations, in our DFT code, 2 runs (97 atoms): 1,309 to 1,820 s each on 16 vCPUs (AMD EPYC).", "HSE06 single point, in our DFT code (97 atoms): 125 s on 16 vCPUs (AMD EPYC).", "r²SCAN single points that test a closed shell against spin-polarised states, in our DFT code (193 atoms): 830 s on 16 vCPUs (AMD EPYC).", "r²SCAN and HSE06 single points that test a closed shell against spin-polarised states, in our DFT code, 2 runs (97 atoms): 708 to 748 s each on 16 vCPUs (AMD EPYC)."]}